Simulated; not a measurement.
{"series": "Ions by the loss of Et from GeEtₙ, in the gas", "what_changes": "the number of Et ligands, n", "about": "These values are gathered from the members' own records, and the series may have further members that aren't given here. A pair of members is compared in the methods that have both. The methods disagree on it if two put it in opposite orders, each by more than any stated margin, and it's otherwise too close to tell if one is within that margin. Signs are counted likewise. A percentage is null where the mean size is within the margin. Agreement between methods doesn't show that they're right.", "quantities": [{"quantity": "the threshold at 0 K of dissociative attachment, with the electron on what is lost, in eV", "methods_and_checks": ["A threshold is the least energy that an electron has to bring for the parts at rest, with no barrier or resonance calculated, and a negative one means that the step gives out energy. Single points in PySCF, in a triple-zeta basis with diffuse functions (quadruple zeta for CCSD(T)), on ωB97X-D3(BJ) structures, with a shared spin–orbit shift and, unless the value is vertical, zero-point energy. A member may never have been made. Each ion has the lowest form that any start reached. Other isomers weren't searched for, and may lie lower. Thresholds of attachment aren't checked against measurements."], "members": [{"member": "e⁻ + GeEt → Ge + C2H5⁻", "note": "One determinant may give only part of the spin–orbit lowering of the free Ge, so thresholds that produce it may be too high.", "ωB97M-V": 2.67, "PBE0-D3(BJ)": 2.79, "r²SCAN-D4": 2.74, "B2GP-PLYP-D3(BJ)": 2.76, "CCSD(T)": 2.64}, {"member": "e⁻ + GeEt2 → GeEt + C2H5⁻", "ωB97M-V": 2.78, "PBE0-D3(BJ)": 2.85, "r²SCAN-D4": 2.77, "B2GP-PLYP-D3(BJ)": 2.86, "CCSD(T)": 2.81}, {"member": "e⁻ + GeEt3 → GeEt2 + C2H5⁻", "ωB97M-V": 2.12, "PBE0-D3(BJ)": 2.35, "r²SCAN-D4": 2.34, "B2GP-PLYP-D3(BJ)": 2.28, "CCSD(T)": 2.19}, {"member": "e⁻ + GeEt4 → GeEt3 + C2H5⁻", "ωB97M-V": 3.52, "PBE0-D3(BJ)": 3.53, "r²SCAN-D4": 3.4, "B2GP-PLYP-D3(BJ)": 3.59, "CCSD(T)": 3.57}], "agreement": {"margin": 0.05, "all methods": {"on_each_member's_sign": {"agree": 4, "disagree": 0}, "on_each_pair's_order": {"agree": 5, "disagree": 0, "too_close_to_tell": 1}}, "PBE0-D3(BJ) against ωB97M-V": {"on_each_member's_sign": {"agree": 4, "disagree": 0}, "on_each_pair's_order": {"agree": 6, "disagree": 0}, "mean_difference": 0.108, "mean_absolute_difference_as_percent_of_the_mean_size": 3.9, "mean_absolute_difference_in_changes_between_members_as_percent_of_their_mean_size": 16.5}, "r²SCAN-D4 against ωB97M-V": {"on_each_member's_sign": {"agree": 4, "disagree": 0}, "on_each_pair's_order": {"agree": 5, "disagree": 0, "too_close_to_tell": 1}, "mean_difference": 0.04, "mean_absolute_difference_as_percent_of_the_mean_size": 3.8, "mean_absolute_difference_in_changes_between_members_as_percent_of_their_mean_size": 25.5}, "B2GP-PLYP-D3(BJ) against ωB97M-V": {"on_each_member's_sign": {"agree": 4, "disagree": 0}, "on_each_pair's_order": {"agree": 6, "disagree": 0}, "mean_difference": 0.1, "mean_absolute_difference_as_percent_of_the_mean_size": 3.6, "mean_absolute_difference_in_changes_between_members_as_percent_of_their_mean_size": 6.5}, "CCSD(T) against ωB97M-V": {"on_each_member's_sign": {"agree": 4, "disagree": 0}, "on_each_pair's_order": {"agree": 6, "disagree": 0}, "mean_difference": 0.03, "mean_absolute_difference_as_percent_of_the_mean_size": 1.6, "mean_absolute_difference_in_changes_between_members_as_percent_of_their_mean_size": 7.4}}}, {"quantity": "the threshold at 0 K of dissociative ionisation, in eV", "methods_and_checks": ["A threshold is the least energy that an electron has to bring for the parts at rest, with no barrier or resonance calculated, and a negative one means that the step gives out energy. Single points in PySCF, in a triple-zeta basis with diffuse functions (quadruple zeta for CCSD(T)), on ωB97X-D3(BJ) structures, with a shared spin–orbit shift and, unless the value is vertical, zero-point energy. A member may never have been made. Each ion has the lowest form that any start reached. Other isomers weren't searched for, and may lie lower. The check that follows covers only the members that are marked as within it. On 16 measured thresholds of dissociative ionisation (of halomethanes, three hydrides and three carbonyls), ωB97M-V is off by a mean of 0.25 eV (2.1%), which passes the limit of 3% that was set beforehand, as do its trends."], "members": [{"member": "e⁻ + GeEt → Ge⁺ + C2H5 + 2 e⁻", "ωB97M-V": 10.08, "PBE0-D3(BJ)": 10.23, "r²SCAN-D4": 10.25, "B2GP-PLYP-D3(BJ)": 10.14, "CCSD(T)": 10.21}, {"member": "e⁻ + GeEt2 → GeEt⁺ + C2H5 + 2 e⁻", "ωB97M-V": 9.28, "PBE0-D3(BJ)": 9.28, "r²SCAN-D4": 9.22, "B2GP-PLYP-D3(BJ)": 9.34, "CCSD(T)": 9.46}, {"member": "e⁻ + GeEt3 → GeEt2⁺ + C2H5 + 2 e⁻", "ωB97M-V": 9.45, "PBE0-D3(BJ)": 9.39, "r²SCAN-D4": 9.31, "B2GP-PLYP-D3(BJ)": 9.47, "CCSD(T)": 9.66}, {"member": "e⁻ + GeEt4 → GeEt3⁺ + C2H5 + 2 e⁻", "ωB97M-V": 9.29, "PBE0-D3(BJ)": 9.17, "r²SCAN-D4": 9.08, "B2GP-PLYP-D3(BJ)": 9.28, "CCSD(T)": 9.46}], "agreement": {"margin": 0.05, "all methods": {"on_each_member's_sign": {"agree": 4, "disagree": 0}, "on_each_pair's_order": {"agree": 5, "disagree": 0, "too_close_to_tell": 1}}, "PBE0-D3(BJ) against ωB97M-V": {"on_each_member's_sign": {"agree": 4, "disagree": 0}, "on_each_pair's_order": {"agree": 5, "disagree": 0, "too_close_to_tell": 1}, "mean_difference": -0.0075, "mean_absolute_difference_as_percent_of_the_mean_size": 0.9, "mean_absolute_difference_in_changes_between_members_as_percent_of_their_mean_size": 34.0}, "r²SCAN-D4 against ωB97M-V": {"on_each_member's_sign": {"agree": 4, "disagree": 0}, "on_each_pair's_order": {"agree": 5, "disagree": 0, "too_close_to_tell": 1}, "mean_difference": -0.06, "mean_absolute_difference_as_percent_of_the_mean_size": 1.5, "mean_absolute_difference_in_changes_between_members_as_percent_of_their_mean_size": 47.7}, "B2GP-PLYP-D3(BJ) against ωB97M-V": {"on_each_member's_sign": {"agree": 4, "disagree": 0}, "on_each_pair's_order": {"agree": 5, "disagree": 0, "too_close_to_tell": 1}, "mean_difference": 0.0325, "mean_absolute_difference_as_percent_of_the_mean_size": 0.4, "mean_absolute_difference_in_changes_between_members_as_percent_of_their_mean_size": 9.8}, "CCSD(T) against ωB97M-V": {"on_each_member's_sign": {"agree": 4, "disagree": 0}, "on_each_pair's_order": {"agree": 5, "disagree": 0, "too_close_to_tell": 1}, "mean_difference": 0.173, "mean_absolute_difference_as_percent_of_the_mean_size": 1.8, "mean_absolute_difference_in_changes_between_members_as_percent_of_their_mean_size": 9.8}}}, {"quantity": "the threshold at 0 K of dissociative attachment, with the electron on what remains, in eV", "methods_and_checks": ["A threshold is the least energy that an electron has to bring for the parts at rest, with no barrier or resonance calculated, and a negative one means that the step gives out energy. Single points in PySCF, in a triple-zeta basis with diffuse functions (quadruple zeta for CCSD(T)), on ωB97X-D3(BJ) structures, with a shared spin–orbit shift and, unless the value is vertical, zero-point energy. A member may never have been made. Each ion has the lowest form that any start reached. Other isomers weren't searched for, and may lie lower. Thresholds of attachment aren't checked against measurements."], "members": [{"member": "e⁻ + GeEt → Ge⁻ + C2H5", "ωB97M-V": 1.27, "PBE0-D3(BJ)": 1.09, "r²SCAN-D4": 0.86, "B2GP-PLYP-D3(BJ)": 1.26, "CCSD(T)": 1.14}, {"member": "e⁻ + GeEt2 → GeEt⁻ + C2H5", "ωB97M-V": 1.78, "PBE0-D3(BJ)": 1.56, "r²SCAN-D4": 1.3, "B2GP-PLYP-D3(BJ)": 1.72, "CCSD(T)": 1.7}, {"member": "e⁻ + GeEt3 → GeEt2⁻ + C2H5", "ωB97M-V": 1.31, "PBE0-D3(BJ)": 1.29, "r²SCAN-D4": 1.1, "B2GP-PLYP-D3(BJ)": 1.35, "CCSD(T)": 1.32}, {"member": "e⁻ + GeEt4 → GeEt3⁻ + C2H5", "ωB97M-V": 1.95, "PBE0-D3(BJ)": 1.95, "r²SCAN-D4": 1.72, "B2GP-PLYP-D3(BJ)": 2.0, "CCSD(T)": 1.99}], "agreement": {"margin": 0.05, "all methods": {"on_each_member's_sign": {"agree": 4, "disagree": 0}, "on_each_pair's_order": {"agree": 5, "disagree": 0, "too_close_to_tell": 1}}, "PBE0-D3(BJ) against ωB97M-V": {"on_each_member's_sign": {"agree": 4, "disagree": 0}, "on_each_pair's_order": {"agree": 5, "disagree": 0, "too_close_to_tell": 1}, "mean_difference": -0.105, "mean_absolute_difference_as_percent_of_the_mean_size": 6.7, "mean_absolute_difference_in_changes_between_members_as_percent_of_their_mean_size": 32.7}, "r²SCAN-D4 against ωB97M-V": {"on_each_member's_sign": {"agree": 4, "disagree": 0}, "on_each_pair's_order": {"agree": 5, "disagree": 0, "too_close_to_tell": 1}, "mean_difference": -0.333, "mean_absolute_difference_as_percent_of_the_mean_size": 21.1, "mean_absolute_difference_in_changes_between_members_as_percent_of_their_mean_size": 39.4}, "B2GP-PLYP-D3(BJ) against ωB97M-V": {"on_each_member's_sign": {"agree": 4, "disagree": 0}, "on_each_pair's_order": {"agree": 5, "disagree": 0, "too_close_to_tell": 1}, "mean_difference": 0.005, "mean_absolute_difference_as_percent_of_the_mean_size": 2.5, "mean_absolute_difference_in_changes_between_members_as_percent_of_their_mean_size": 15.1}, "CCSD(T) against ωB97M-V": {"on_each_member's_sign": {"agree": 4, "disagree": 0}, "on_each_pair's_order": {"agree": 5, "disagree": 0, "too_close_to_tell": 1}, "mean_difference": -0.04, "mean_absolute_difference_as_percent_of_the_mean_size": 4.1, "mean_absolute_difference_in_changes_between_members_as_percent_of_their_mean_size": 23.9}}}]}